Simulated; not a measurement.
{"formula": "Cs4TlI5", "space_group": "I4", "property": "effective masses", "method": {"name": "r²SCAN+rVV10 without spin–orbit coupling or phonons, as the bare bands' conductivity masses, averaged over each edge's carriers at 300 K", "program": "The DFT code and BoltzTraP2 26.3.1", "known_error": "Without spin–orbit coupling, masses in compounds of Tl, Pb, Bi, Po or At can be far off, and in our tests on two lead chalcogenides were about four times the measured ones or more."}, "notes": ["A carrier's mass is the harmonic mean over directions.", "The distance to the next band is the least at one k-point, among the states within 0.1 eV of the edge.", "Spin–orbit coupling on its heavy atoms can change the masses markedly.", "Values are capped at 50 mₑ. A heavier mass is only rough, and the interpolation's noise can make it far too light.", "Coordinates of k are in the reciprocal axes of the conventional cell.", "The remaining notes are on the crystal's structure and ground state.", "Without spin–orbit coupling, the gap in r²SCAN+rVV10 of a halide of Tl or Pb is typically about 10% too narrow.", "With spin–orbit coupling a gap in r²SCAN+rVV10 is usually too narrow, so it needn't be nearer the real one than the gap without."], "structure": {"cell": {"a": 11.886, "c": 7.568}, "sites": [["Cs", "8c", 0.0941, 0.3003, 0], ["Tl", "2a", 0, 0, 0.4955], ["I", "2a", 0, 0, 0.0388], ["I", "8c", 0.0958, 0.2834, 0.5001]], "relaxed_in": "r²SCAN+rVV10", "starting_structure": "a calculated one from the Alexandria database"}, "values": {"electron_mass_mₑ": 0.63, "electron_masses_by_direction_mₑ": {"in the ab plane": "over 50", "along c": 0.21}, "electron_density_of_states_mass_mₑ": 4.6, "effective_density_of_conduction_states_at_300_K_per_cm3": 2.5e+20, "conduction_bottom_at": "near k = (0, 0, 0.5)", "distance_to_the_next_conduction_band_eV": 0.55, "hole_mass_mₑ": 2.7, "hole_masses_by_direction_mₑ": {"in the ab plane": 42, "along c": 0.93}, "hole_density_of_states_mass_mₑ": 6.5, "effective_density_of_valence_states_at_300_K_per_cm3": 4.1e+20, "valence_top_at": "zone-boundary point k = (0.5, 0.5, 0.5)", "distance_to_the_next_valence_band_eV": 0.39}, "ground_state": {"method": "r²SCAN+rVV10", "program": "dft", "energy_above_hull_meV_per_atom": 49, "magnetic_order": "none"}, "notes_on_the_results": {"notes": ["Electrons, whose edge lies at a point near k = (0, 0, 0.5): 240 mₑ in the ab plane and 0.21 along c, with a harmonic mean of 0.63. Their density-of-states mass, with all bands and valleys, is 4.60 mₑ. At the edge's own wavevector, the next band lies 0.76 eV higher. Among the states within 0.1 eV of the edge, that vertical distance falls to about 0.55 eV."]}, "run_times": {"this_property": ["r²SCAN+rVV10 single point with band energies (10 atoms, 3×3×3 k-mesh, bands at 18 k-points): 29 s on 4 vCPUs (Intel Xeon).", "r²SCAN+rVV10 single point with band energies, 5 runs (10 atoms, 3×3×3 k-mesh): from 19 s (bands at 202 k-points) to 28 s (bands at 268 k-points) on 16 vCPUs (AMD EPYC), summing to 1.9 min.", "BoltzTraP2, band interpolation and Boltzmann transport (10 atoms, 5 bands, 552 irreducible k-points): 11 s on 4 vCPUs (AMD EPYC).", "Together these used 34 vCPU-minutes."]}}